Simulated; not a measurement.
{"formula": "Ge0.943Pb0.057Te", "space_group": "R3m", "property": "random alloy", "of": {"alloy": "Ge1-xPbxTe", "x": 0.057}, "method": {"name": "r²SCAN+rVV10 on a special quasirandom cell of 70 atoms, at 0 K and without the entropy of mixing; the gap is HSE06's without spin–orbit coupling, self-consistent on one k-point, plus what a dense mesh adds in the end members, and with degenerate band edges averaged", "program": "Our DFT code, and icet 4.0 for the arrangement", "known_error": "In our tests on 56 compounds of Tl, Pb or Bi, HSE06 without spin–orbit coupling missed the measured gap by 0.5 eV on average, and was usually too wide."}, "notes": ["A point with no name holds a band edge of an end member, and in the alloy may lie on a valley's slope.", "In our tests two codes' mixing energies differed by up to 1.3 meV per atom, which here would be 0.05 eV in the interaction parameter.", "The cell holds only 2 Pb atoms, so it is a rough stand-in for a random alloy, above all for the bowing.", "The distances are means over each shared site's 6 nearest atoms.", "The formation energy is relative to diamond Ge, fcc Pb and trigonal Te.", "Our list of phases has no other structure of this formula, so none was compared.", "Coordinates of k are in the reciprocal axes of the conventional cell."], "structure": {"cell": {"a": 4.197, "c": 10.896}, "sites": [[{"Ge": 0.943, "Pb": 0.057}, "3a", 0, 0, 0], ["Te", "3a", 0, 0, 0.4676]], "relaxed_in": "r²SCAN+rVV10", "starting_structure": "one between the relaxed GeTe and PbTe, both begun in the structure of GeTe, which is a calculated one from the Materials Project"}, "values": {"band_gap_eV": 0.77, "band_gap_with_spin_orbit_eV": null, "gap_type": "indirect", "valence_top_at": "near k = (0.17, 0, 0.76)", "conduction_bottom_at": "zone-boundary point k = (0.5, 0, 0.5)", "least_direct_gap_eV": 1.02, "gaps_to_the_conduction_edge_at_other_points_eV": {"near k = (0.37, 0, 0.44)": 1.04, "zone-boundary point k = (0, 0, 1.5)": 1.07}, "bowing_at_this_x_eV": -0.27, "end_members_gaps_in_this_structure_eV": {"GeTe": 0.72, "PbTe": 1.15}, "mixing_energy_meV_per_atom": 7.5, "interaction_parameter_eV_per_shared_site": 0.279, "formation_energy_eV_per_atom": -0.063, "density_g_per_cm3": 6.23, "volume_Å3_per_atom": 27.71, "volume_above_vegards_law_percent": 0.6, "mean_nearest_neighbour_distances_Å": {"Ge–Te": 3.03, "Pb–Te": 3.18}}, "ground_state": {"method": "r²SCAN+rVV10", "program": "our DFT code", "energy_above_hull_meV_per_atom": 30}, "repeats": [{"of": "a random alloy's supercell", "report": ["Where the record gives no value, any figure that this repeat has for it isn't a value either.", "VASP and our DFT code each calculated the alloy's cell and its end members' again in r²SCAN+rVV10, with the atoms held. The cell had fewer k-points than for its values, whose error the two codes share.", "VASP's mixing energy is 0.0 meV per atom higher, and its forces on the cell differ by up to 0.02 eV/Å.", "On those k-points the cell's gap is 0.59 eV in VASP, and 0.60 in our DFT code. HSE06 wasn't repeated."], "run_times": {"this_calculation": ["Our DFT code, r²SCAN+rVV10 single point with band energies (70 atoms, 1 k-point, bands at 2 k-points): 29 s on 16 vCPUs (AMD EPYC).", "Our DFT code, r²SCAN+rVV10 single point with band energies, 2 runs (2 atoms, bands at 2 k-points): 6 s (9×9×9 k-mesh) and 6 s (8×8×8 k-mesh) on 4 vCPUs (AMD EPYC)."]}}], "notes_on_the_results": {"notes": ["The gap with spin–orbit coupling has no value, since the coupling may have inverted r²SCAN+rVV10's bands, whose gap is 0.59 eV without it. Taken as it stands, the coupling's change of −0.12 eV would give 0.65 eV.", "The bowing is of the gap from near k = (0.17, 0, 0.76) to zone-boundary point k = (0.5, 0, 0.5), which is 0.72 eV in GeTe and 1.34 in PbTe.", "Among measured and predicted phases the hull is of GeTe (R-3m) and PbTe (Fm-3m), and lies 22 meV per atom below the end members in this structure, from which the mixing energy is taken.", "The structure is the supercell's average, in GeTe's symmetry, and the atoms lie up to 0.23 Å from its sites. A learned potential took the relaxation's first steps, and DFT finished it."]}, "run_times": {"this_property": ["Our DFT code, r²SCAN+rVV10 single point, 6 runs (2 atoms): from 4 s (196 k-points, spin-polarised) to 11 s (280 k-points) on 4 vCPUs, summing to 43 s.", "Our DFT code, r²SCAN+rVV10 relaxation, 6 runs (2 atoms): from 7 s (7×7×7 k-mesh, 8 steps) to 12 s (8×8×8 k-mesh, 4 steps) on 4 vCPUs, summing to 53 s.", "Our DFT code, r²SCAN+rVV10 relaxation (70 atoms, 2×2×2 k-mesh, 6 steps): 2.2 min on 16 vCPUs (AMD EPYC).", "Our DFT code, r²SCAN+rVV10 single point with band energies, 7 runs (2 atoms): from 6 s (5×5×5 k-mesh, bands at 32 k-points) to 11 s (432 k-points, bands at 249 k-points) on 4 vCPUs, summing to 53 s.", "Our DFT code, r²SCAN+rVV10 single point with band energies (70 atoms, 1 k-point, bands at 10 k-points): 65 s on 16 vCPUs (AMD EPYC).", "Our DFT code, r²SCAN+rVV10+SOC single point with band energies, 3 runs (2 atoms): from 8 s (6×6×6 k-mesh, bands at 10 k-points) to 11 s (35 k-points, bands at 5 k-points) on 4 vCPUs, summing to 28 s.", "Our DFT code, r²SCAN+rVV10+SOC single point with band energies (70 atoms, 1 k-point, bands at 2 k-points): 2.2 min on 16 vCPUs (AMD EPYC).", "The learned potential PET-MAD, first guess at the structure, which DFT may not use (2 atoms): 13 s on 4 vCPUs (AMD EPYC).", "The learned potential PET-MAD, relaxations of the shaken end members, with the choice of their supercell (70 atoms): 44 s on 4 vCPUs (Intel Xeon).", "Our DFT code, HSE06 single point with band energies, 4 runs (2 atoms, bands at 5 k-points): from 9 s (35 k-points) to 14 s (7×7×7 k-mesh) on 16 vCPUs (AMD EPYC), summing to 46 s.", "icet and the learned potential PET-MAD, search for a special quasirandom structure, and its relaxation to start DFT from (70 atoms): 41 s on 4 vCPUs (Intel Xeon).", "Our DFT code, HSE06 single point with unfolded bands (70 atoms, 1 k-point, bands at 4 k-points): 58 min on 16 vCPUs (AMD EPYC).", "Together these used 18 vCPU-hours.", "Of these, the runs added for a random alloy's supercell (methods run: r²SCAN+rVV10, a learned potential, HSE06, r²SCAN+rVV10+SOC) used 18 vCPU-hours.", "A calculation may also rest on runs that weren't added for it.", "Its runs, timed or not, include those on its pure end members."]}}